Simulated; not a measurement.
{"formula": "CoAs2", "space_group": "P2_1/c", "property": "point defect", "of": {"defect": "P on As's site", "site": ["As", "4e", 0.1571, 0.1344, 0.8259]}, "method": {"name": "HSE06 supercell at one k-point, with the atoms held where r²SCAN left them after a search in PBEsol, and corrected for its size", "program": "VASP 6.6.1, with our DFT code for the band gap and the permittivities, and pydefect 0.10.1 for the correction", "known_error": "This sort of defect wasn't checked systematically, but donors' levels deeper than 0.1 eV were 0.3 eV from measured ones on average, and anion vacancies' 0.5 eV."}, "notes": ["VASP then ran HSE06 on one of the defect's structures and on the perfect cell, with the atoms held. Those are the states that were stable in r²SCAN or might become so, and the hybrid hasn't tested any other charge. The valence-band top is the perfect cell's highest level, moved by r²SCAN's step from its k-point to the true top, and the gap of 0.3 eV is HSE06's by our DFT code.", "An electron that might trap itself beside it wasn't sought. Only the nearest neighbours are listed, so longer bonds may be left out.", "HSE06 may make the gap of a non-magnetic compound of Co far too wide, as it does pyrite's by over 1 eV, so levels may lie nearer one edge or both than is given."], "caution": "Some of these results are doubtful; see the notes after them.", "structure": {"cell": {"a": 5.886, "b": 5.847, "c": 5.937, "beta": 115.78}, "sites": [["Co", "4e", 0.2286, 0.0012, 0.2157], ["As", "4e", 0.1571, 0.1344, 0.8259], ["As", "4e", 0.3459, 0.6324, 0.1335]], "relaxed_in": "r²SCAN", "starting_structure": "a measured one from the Crystallography Open Database"}, "values": {"host_band_gap_eV": 0.28, "stable_charges": [0], "transition_levels": []}, "ground_state": {"method": "r²SCAN", "program": "our DFT code", "energy_above_hull_meV_per_atom": 0, "magnetic_order": "none"}, "notes_on_the_results": {"notes": ["Charges from +2 to −2 were calculated, in a supercell of 72 atoms whose images lie 10.7 Å apart. There, at one mean-value k-point, away from Γ, VASP relaxed 14 defect structures with PBEsol, and then, with r²SCAN, the best at each charge that the defect held. A relaxation stops, often at its first step in the second functional, once it is predicted to gain under 4 meV more in the first or 8 meV in the second, and that gain is counted. One that runs out of steps may have up to 50 meV left. The size correction (after Kumagai and Oba) uses a static permittivity of 32 to 39 by axis, from our DFT code's perturbation theory with r²SCAN. That functional gives this crystal a direct gap of only 0.30 eV, so the permittivity is a rough one, from a coarse k-mesh that avoids the points of high symmetry. Of two sites it is on the one that is lowest at a charge of 0, by 0.21 eV in PBEsol. Its other charges were started only there, and on another site its levels may differ.", "The defect is neutral at every Fermi level, with no level found in the gap. No positive state was found to be stable in the gap. No negative state was found to be stable in the gap.", "Counting from the valence-band top, the study from r²SCAN's energies, in the same gap, has no level in the gap.", "At a charge of 0, it has 3 Co at 2.21 to 2.25 Å and 1 As at 2.40 Å, where As had 3 Co at 2.31 Å and 1 As at 2.47 Å.", "The remaining notes are on the crystal's structure and ground state.", "In r²SCAN, a gap as narrow as this crystal's is often half the real one, or less."]}, "run_times": {"this_property": ["Our DFT code, r²SCAN single point (12 atoms, 48 k-points): 10 s on 4 vCPUs (AMD EPYC).", "Our DFT code, HSE06 single point with band energies, 2 runs (12 atoms, 96 k-points): 3.5 min (bands at 5 k-points) and 4.3 min (bands at 7 k-points) on 16 vCPUs (AMD EPYC).", "Our DFT code, r²SCAN single point with band energies (12 atoms, 5×5×5 k-mesh, bands at 4 k-points): 11 s on 4 vCPUs (AMD EPYC).", "Our DFT code, r²SCAN DFPT permittivity and Born charges with their ground state (12 atoms, 48 k-points): 5.2 min on 16 vCPUs (AMD EPYC).", "Our DFT code, r²SCAN DFPT Γ-point phonons with their ground state (12 atoms, 48 k-points): 21 min on 16 vCPUs (AMD EPYC).", "pydefect, finite-size charge corrections, 12 runs: 2 to 3 s each on 4 vCPUs (Intel Xeon), summing to 25 s.", "Its runs, timed or not, include those on the perfect crystal, and the semilocal search for the defect's structures."]}}